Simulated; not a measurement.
{"formula": "BaGa2Se4", "space_group": "Cccm", "property": "lattice thermal conductivity", "of": {"temperature_K": 600}, "method": {"name": "the phonons' Boltzmann equation with three-phonon, four-phonon and isotope scattering, and wave-like tunnelling between branches, on forces from r²SCAN+rVV10", "program": "The DFT code, phono3py 4.13 and FourPhonon 1.3, with our own scripts for the force constants", "known_error": "In our test of r²SCAN near 300 K on 44 crystals that are bonded in three dimensions, it lay typically 13% above single crystals' measured values and 50% above polycrystals', and one in ten was off by a factor of 2."}, "notes": ["The crystal is taken as perfectly ordered, and any mixing of its elements on one kind of site, as in a solid solution, would usually lower the conductivity, and greatly if their masses differ widely.", "The conductivity is a mean over directions, for the perfect lattice as it is at 0 K, whether or not that survives to this temperature.", "The force constants were fitted to the forces in 100 randomly displaced supercells, with Born charges found by perturbation theory with r²SCAN.", "The strongest bonds set the cubic forces' share, which says little of a loosely held atom.", "The carriers' medians are weighted by the heat that each mode carries, and that of the free path needn't be the product of the other two. These medians follow whichever modes still carry the heat, so more scattering can raise them.", "The carriers' speed along a direction is only its part that way, and the figures that name no direction are of the mean.", "Branches are counted from the lowest at each wavevector.", "The phonons' mesh has 550 wavevectors, and a listed mode's share of the heat is that of all its equivalent wavevectors together. The modes nearest Γ also stand for the longer waves that the mesh misses, so their shares, and those of the lowest frequencies, depend on the mesh.", "Tunnelling between branches is in the conductivity, and is left out of the shares of the heat and of the medians.", "The grains' walls are taken to scatter every phonon. The values by axis within one grain have the bulk crystal's tunnelling.", "An element's sites are numbered in the order in which the structure lists them.", "Wavevectors q are in the reciprocal axes of the conventional cell.", "The remaining notes are on the crystal's structure and ground state.", "The gap in r²SCAN+rVV10 is typically 20 to 30% too narrow, by our tests."], "values": {"conductivity_W_per_m_K": 1.3, "conductivity_by_axis_W_per_m_K": {"a": 2.0, "b": 0.98, "c": 0.81}, "isotopically_pure_conductivity_W_per_m_K": 1.3, "conductivity_in_100_nm_grains_W_per_m_K": 1.0, "conductivity_by_axis_within_one_100_nm_grain_W_per_m_K": {"a": 1.6, "b": 0.8, "c": 0.63}, "frequency_below_which_heat_is_carried_in_100_nm_grains_cm-1": {"50%": 42, "90%": 133}, "percent_of_heat_by_the_lowest_three_branches_in_100_nm_grains": 50, "lattice_thermal_diffusivity_mm2_per_s": 0.89, "isochoric_heat_capacity_MJ_per_m3_K": 1.43, "heat_carriers": {"median_free_path_nm": 13, "median_speed_km_per_s": 1.7, "median_lifetime_ps": 7.3, "percent_of_heat_capacity_that_carries_half_the_heat": 1.5}, "heat_carriers_along_the_best_direction": {"median_speed_km_per_s": 1.4, "median_lifetime_ps": 5.9, "percent_of_heat_capacity_that_carries_half_the_heat": 1.5}, "heat_carriers_along_the_worst_direction": {"median_speed_km_per_s": 1.3, "median_lifetime_ps": 11, "percent_of_heat_capacity_that_carries_half_the_heat": 0.37}, "frequency_below_which_heat_is_carried_cm-1": {"50%": 35, "90%": 115}, "percent_of_heat_by_frequency_cm-1": {"0 to 20": 24, "20 to 40": 32, "40 to 60": 16, "60 to 80": 11, "80 to 100": 5, "100 to 120": 3, "120 to 140": 1, "140 to 160": 2, "160 to 180": 0, "180 to 200": 1, "over 200": 5}, "percent_of_heat_by_branch": {"1": 19, "2": 21, "3": 19, "4": 5, "5": 5, "6": 2, "7 to 42": 29}, "modes_that_carry_the_most_heat": [{"branch": 3, "at": "q = (1/11, 0, 0)", "equivalent_wavevectors": 2, "frequency_cm-1": 20, "speed_km_per_s": 4.0, "lifetime_ps": 64, "percent_of_heat": 5.0}, {"branch": 3, "at": "q = (1/11, 0, 1/5)", "equivalent_wavevectors": 4, "frequency_cm-1": 25, "speed_km_per_s": 3.2, "lifetime_ps": 24, "percent_of_heat": 2.6}, {"branch": 2, "at": "q = (1/11, 1/5, 0)", "equivalent_wavevectors": 4, "frequency_cm-1": 16, "speed_km_per_s": 2.0, "lifetime_ps": 47, "percent_of_heat": 2.0}, {"branch": 3, "at": "q = (1/11, 1/5, 0)", "equivalent_wavevectors": 4, "frequency_cm-1": 27, "speed_km_per_s": 3.5, "lifetime_ps": 14, "percent_of_heat": 1.8}, {"branch": 2, "at": "q = (1/11, 0, 1/5)", "equivalent_wavevectors": 4, "frequency_cm-1": 16, "speed_km_per_s": 2.0, "lifetime_ps": 41, "percent_of_heat": 1.8}, {"branch": 2, "at": "q = (1/11, 1/5, 1/5)", "equivalent_wavevectors": 8, "frequency_cm-1": 20, "speed_km_per_s": 2.0, "lifetime_ps": 23, "percent_of_heat": 1.8}, {"branch": 3, "at": "q = (1/11, 1/5, 1/5)", "equivalent_wavevectors": 8, "frequency_cm-1": 31, "speed_km_per_s": 3.1, "lifetime_ps": 9.1, "percent_of_heat": 1.7}, {"branch": 1, "at": "q = (1/11, 0, 0)", "equivalent_wavevectors": 2, "frequency_cm-1": 8, "speed_km_per_s": 1.7, "lifetime_ps": 120, "percent_of_heat": 1.6}], "heat_capacity_weighted_anharmonic_linewidth_percent_of_frequency": 3.4, "cubic_forces_at_classical_thermal_displacements_percent_of_harmonic": 27, "four_phonon_percent_of_heat_carrying_phonons_scattering": 13, "tunnelling_percent_of_conductivity": 10}, "structure": {"cell": {"a": 6.269, "b": 11.285, "c": 11.334}, "sites": [["Ba", "4a", 0, 0, 0.25], ["Ga", "8l", 0.0007, 0.2573, 0], ["Se", "8k", 0.25, 0.25, 0.163], ["Se", "8l", 0.2405, 0.9131, 0]], "relaxed_in": "r²SCAN+rVV10", "starting_structure": "a calculated one from the Materials Project"}, "ground_state": {"method": "r²SCAN+rVV10", "program": "dft", "energy_above_hull_meV_per_atom": 0, "magnetic_order": "none"}, "notes_on_the_results": {"notes": ["The conductivity would be 15% higher without four-phonon scattering, and unchanged in the relaxation-time approximation.", "Our own correction for the longest sound waves, which phono3py's mesh samples poorly, gives 10% of the conductivity.", "Tunnelling isn't calculated again for the mean values without four-phonon scattering, with one isotope of each element and in grains, but is held at 0.13 W/(m K).", "By the fitted force constants, the lowest optical mode at Γ is 33 cm⁻¹, with 71% of its kinetic energy on Ba and 29% on Se (15% on Se1 and 14% on Se2); and the lowest mode of the waves that double the cell, at q = (0, 0, 1/2), is 23 cm⁻¹, moving the atoms mostly along a, with 47% of its kinetic energy on Se (24% on Se2 and 23% on Se1), 34% on Ba and 19% on Ga. Under 40 cm⁻¹ the fit can be off by tens of cm⁻¹, and can hide a weak instability.", "A separate calculation of its harmonic spectrum, by frozen waves, found no imaginary mode at its own wavevectors."]}, "run_times": {"this_property": ["Drawing of randomly displaced supercells: 1 s on 4 vCPUs (AMD EPYC).", "r²SCAN+rVV10 single point, 104 runs: from 10 s (42 atoms, 6 k-points) to 37 s (56 atoms, 2×2×2 k-mesh) on 16 vCPUs (AMD EPYC), summing to 36 min.", "r²SCAN DFPT permittivity and Born charges with their ground state (14 atoms, 48 k-points, further k-points of its own for the field's response): 32 s on 16 vCPUs (AMD EPYC).", "phono3py and FourPhonon, phonon Boltzmann transport with three-phonon scattering and randomly sampled four-phonon processes, after a fit of force constants to given forces (14 atoms, 550 three-phonon q-points): 7.1 min on 16 vCPUs (AMD EPYC).", "Together these used 12 vCPU-hours."]}}